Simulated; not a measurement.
{"formula": "RbEuBr3", "space_group": "I4/mcm", "property": "relaxed structure and formation energy", "method": {"name": "r²SCAN+rVV10", "program": "dft"}, "notes": ["A learned potential took the relaxation's first steps, and DFT finished it. No distortion of lower symmetry was looked for, except any that an order of spins or orbitals brings, so the crystal may be unstable against one.", "The hull is built from a list of measured and predicted phases of these elements, in the same method. Most of those were relaxed by a learned potential and then loosely by DFT, which in a few left the potential's cell as it was.", "A label such as Br1 counts that element's sites, in the structure's order.", "The formation energy is relative to bcc Rb, distorted bcc Eu (antiferromagnetic in r²SCAN+rVV10) and solid Br₂.", "r²SCAN can make the volume of a compound of divalent Eu 5% too small.", "r²SCAN+rVV10 can choose the wrong magnetic order, or give one to a crystal that really has none."], "caution": "Some of these results are doubtful; see the notes after them.", "values": {"formation_energy_eV_per_atom": -2.168, "energy_above_hull_meV_per_atom": 51, "cohesive_energy_eV_per_atom": 3.7, "band_gap_eV": 0.96, "gap_is_direct": true, "least_direct_gap_eV": 0.96, "density_g_per_cm3": 4.19, "volume_Å3_per_atom": 37.78, "magnetic_order": "ferromagnetic", "kind_of_order_is_decided_in_this_method": false, "net_moment_μB_per_formula_unit": 7.0, "dimensions_of_bonding": 3, "is_polar": false, "nearest_neighbours_Å": {"Eu–Br": 2.96, "Rb–Br": 3.53}, "neighbours": {"Rb": "8 Br (4 at 3.53 and 4 at 3.99 Å) [4 more Br at 4.76 Å]", "Eu": "6 Br (4 at 2.96 and 2 at 2.97 Å) [EuBr₆ octahedron]", "Br1": "2 Eu at 2.97 Å (180° apart) and 4 Rb at 3.99 Å", "Br2": "2 Eu at 2.96 Å (145° apart) and 2 Rb at 3.53 Å"}, "lowest_mixture_of_other_formulas": [{"formula": "RbEu2Br5", "space_group": "P2_1/c", "share_of_atoms": 0.8, "formation_energy_eV_per_atom": -2.277, "structure_is_by_analogy": true}, {"formula": "RbBr", "space_group": "Pm-3m", "share_of_atoms": 0.2, "formation_energy_eV_per_atom": -1.985, "structure_is_from": "the Materials Project"}], "energy_above_that_mixture_meV_per_atom": 51}, "structure": {"cell": {"a": 7.978, "c": 11.872}, "sites": [["Rb", "4b", 0, 0.5, 0.25], ["Eu", "4c", 0, 0, 0], ["Br", "4a", 0, 0, 0.25], ["Br", "8h", 0.1701, 0.6701, 0]], "relaxed_in": "r²SCAN+rVV10", "before_relaxation": {"source": "a calculated one, made by putting other elements into a structure from the Materials Project or the Crystallography Open Database and relaxing it with the learned potential PET-OMat", "space_group": "I4/mcm", "cell": {"a": 8.156, "c": 12.041}, "sites": [["Rb", "4b", 0, 0.5, 0.25], ["Eu", "4c", 0, 0, 0], ["Br", "4a", 0, 0, 0.25], ["Br", "8h", 0.1729, 0.6729, 0]]}}, "notes_on_the_results": {"notes": ["Through its 6 Br, Eu shares corners with 6 Eu (Eu–Br–Eu 145 to 180°). That count leaves out Rb.", "Another structure of this formula, one built by analogy with a form of RbCaBr₃, in space group Pnma, lies 20 meV per atom below the crystal. That structure has a formation energy of −2.188 eV per atom and 37.3 Å³ per atom, and is listed with 20 atoms in its primitive cell. On its own mesh of k-points, that structure's gap is 1.2 eV in r²SCAN+rVV10 (a full calculation may find another magnetic order, and a gap that differs by about 1 eV).", "The RbBr in the mixture lies 3 meV per atom below its usual form, which is in space group Fm-3m (COD 9009737).", "The magnetic order is undecided, since the lowest states are too close to rank with confidence.", "The gap depends on the order: in r²SCAN+rVV10 and on the same k-points, another state, with opposed spins and no net moment, has a gap that is 0.06 eV wider.", "The band gap is direct, at Γ. Both edges of the gap belong to the majority spin. r²SCAN puts europium's filled 4f states too high, so the real gap may be much wider than r²SCAN's."], "on_the_method": {"known_error": "On compounds with a large volume per atom in our tests, it missed measured formation enthalpies by 0.06 eV per atom and volumes by 1.7% on average. Its competing phases and elements may have used any of our builds. Put on one zero, their energies agreed within 0.13 meV per atom in nine of ten, but about one magnetic run in fifty ended in another state."}}, "run_times": {"relaxation_and_ground_state": ["r²SCAN+rVV10 single point, 4 runs (10 atoms, spin-polarised): from 11 s (75 k-points, light settings) to 20 s (3×3×3 k-mesh) on 4 vCPUs (Intel Xeon), summing to 53 s.", "r²SCAN+rVV10 single point, 6 runs (spin-polarised): from 5 s to 23 s (both of those: 20 atoms, 32 k-points, light settings) on 16 vCPUs, summing to 69 s.", "r²SCAN+rVV10 relaxation, 5 runs (spin-polarised): from 8 s (10 atoms, 75 k-points, 5 steps) to 49 s (20 atoms, 64 k-points, 2 steps) on 16 vCPUs, summing to 1.9 min.", "r²SCAN+rVV10 single point with band energies, 2 runs (10 atoms, 128 k-points, spin-polarised): 11 s (bands at 59 k-points) and 11 s (bands at 3 k-points) on 16 vCPUs.", "Together these used 58 vCPU-minutes."]}}